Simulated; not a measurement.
{"formula": "AgCrO2", "space_group": "R-3m", "property": "magnetic ordering temperature, exchange couplings and magnons", "method": {"name": "r²SCAN+U (U = 1 eV on Cr) fit to collinear orders' energies, with a classical Monte Carlo", "program": "The DFT code and UppASD 6.0.2", "known_error": "On oxides and fluorides with a U it was mostly too low, and came within a quarter of the measured ordering temperature for 7 of 9 in our first test but only 1 of 11 in a second, where it gave 0.1 to 2 times the measured one, and it was far too high for a ferromagnetic iodide."}, "notes": ["The couplings are from the energies of collinear orders, with the relaxed crystal held. 16 runs were made, in cells of up to 16 atoms. The k-meshes have 48 to 135 points.", "The Curie–Weiss temperature is much rougher than an ordering temperature, and can have the wrong sign where couplings compete.", "With the same couplings, quantum spins S would have mean-field and Curie–Weiss temperatures (S + 1)/S times as large as these classical ones.", "With a U the couplings and magnons may still be too strong. Classical spins order too low, which can hide that in the temperature.", "The remaining notes are on the crystal's structure and ground state.", "In our tests on oxides, the gap in r²SCAN with a U missed measured ones by 0.5 eV on average, and was about as often too wide as too narrow.", "r²SCAN+U can choose the wrong magnetic order, or give one to a crystal that really has none."], "caution": "Some of these results are doubtful; see the notes after them.", "structure": {"cell": {"a": 2.996, "c": 18.548}, "sites": [["Ag", "3a", 0, 0, 0], ["Cr", "3b", 0, 0, 0.5], ["O", "6c", 0, 0, 0.1131]], "relaxed_in": "r²SCAN+U (U = 1 eV on Cr)", "starting_structure": "a measured one from the Crystallography Open Database"}, "values": {"neel_temperature_K": null}, "measured": ["The measured magnetic order is antiferromagnetic, in a slightly modulated 120° pattern, by neutron diffraction, on a powder, at low temperature (quoted by Seki et al., arXiv:0801.3757, 2008).", "The measured Néel temperature is about 21 K, from the magnetic susceptibility, on a polycrystal (Seki et al., arXiv:0801.3757, 2008).", "The measured Weiss temperature is −160 K (quoted by Baenitz et al., arXiv:2109.02582, 2021).", "A real order can be non-collinear, or repeat over a longer distance than any of the few arrangements that are calculated.", "A measured Weiss temperature is the intercept of a fit, and depends on the range that is fitted and on the crystal field as well as on the exchange."], "ground_state": {"method": "r²SCAN+U", "program": "dft", "energy_above_hull_meV_per_atom": 0, "magnetic_order": "antiferromagnetic"}, "notes_on_the_results": {"notes": ["The fit is too poor for any of the figures below to be given as a value. Such a misfit comes from couplings of more than two spins, from orbitals that are filled differently in different orders, or from longer couplings than could be fitted.", "They are fitted to E = −Σ J e·e over pairs of unit vectors, so a positive J favours parallel spins. There are 5 couplings, out to 7.1 Å, which take in those of longer bonds. Of the couplings, 2 are too small to tell from none, and taken as none. The fit misses the energies by 0.48 meV per spin, where those energies span 5.9 meV per spin. The spins are Cr 3.0 μB, by the orders' net moments.", "The chief couplings in meV, each with the first atom's number of such neighbours and how their spins lie: Cr–Cr +0.91 (6 at 3.00 Å, parallel), −0.27 (6 at 5.99 Å, parallel), −0.48 (6 at 6.42 Å, opposed).", "All of one atom's couplings add up to: Cr +6.75 meV. In such a sum each counts as positive where it favours this order. In the model, parallel spins lie 2.9 meV per spin above this order, with the structure held.", "In the model this order is stable against every small turn, so no spiral, canting or other order lies lower.", "In a classical Monte Carlo (UppASD) it orders at 16 K, against 26 K in mean field. In two directions or three the order has next to no stiffness against a slow twist, since its couplings are weak there, or cancel. The Monte Carlo's figure then rests on what little holds the order together, and on the shape of the sample that was simulated, so it isn't given as a value. Whether and where the real crystal orders would also depend on quantum fluctuations and on the anisotropy, which is left out. The Curie–Weiss temperature is +3.9 K.", "Magnons, by UppASD's linear spin-wave theory without anisotropy: their band is 6.8 meV wide, and long waves travel at 1.8 km/s in the fastest direction and 0.10 in the slowest."]}, "run_times": {"this_property": ["r²SCAN+U single point, 16 runs (spin-polarised): from 7 s (8 atoms, 121 k-points) to 18 s (16 atoms, 48 k-points) on 4 vCPUs (AMD EPYC), summing to 3.4 min.", "UppASD, classical Heisenberg Monte Carlo temperature scan with the model's ground state and spin waves (2 spins and 18 couplings per cell, supercells of some thousands of spins): 18 s on 16 vCPUs (AMD EPYC).", "Together these used 18 vCPU-minutes."]}}